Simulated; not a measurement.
{"title": "Ligand's swap with surface hydrogen, on Ge(100)-(2×1), with one H on each dimer atom: SiH(NMe₂)₃ swaps NMe₂ for the hydrogen of Ge–H", "sort": "ligand's swap with surface hydrogen", "process": "Steps of this sort occur in area-selective deposition. These molecules and this surface are one of many combinations that were calculated for comparison, and need not be a working process.", "equation": "Ge–H* + SiH(NMe₂)₃ → Ge–NMe₂* + SiH₂(NMe₂)₂", "notation": "A star marks what is bound to the surface. NMe₂ is dimethylamido.", "surface": "Ge(100)-(2×1), with one H on each dimer atom", "molecules": ["SiH(NMe₂)₃, tris(dimethylamino)silane (3DMAS)"], "series": [{"series": "on several surfaces: SiH(NMe₂)₃ swaps NMe₂ for the hydrogen of X–H", "what_changes": "the surface", "here": "Ge(100)-(2×1), with one H on each dimer atom"}, {"series": "on Ge(100)-(2×1), with one H on each dimer atom: a precursor of Si swaps NMe₂ for the hydrogen of Ge–H", "what_changes": "the rest of the precursor", "here": "SiH(NMe₂)₃"}], "method": {"slab": "The slab was cut from the bulk crystal, with 7 atomic layers and an H-capped back. The lowest 2 layers and their H are held. The cell has r²SCAN+rVV10's own lattice constants. For this record DFT relaxed all but the 32 held atoms of the slab's 80 (Ge₅₆H₂₄), in a periodic cell of 11.31 by 11.31 Å at 90° (1.28 nm²) that is 30 Å high.", "dft": "Plane-wave PAW DFT in our DFT code, with a cutoff of 510 eV (around which the plane waves fade out), a 2×2 mesh of k-points shifted from Γ by 0.5 and 0.5 of a step, Gaussian smearing of 0.01 eV and a dipole correction. Each gas is one molecule in a box, at the same cutoff. Structures were converged on r²SCAN+rVV10's own forces, to 0.03 eV/Å unless a doubt says otherwise, by our optimiser, in which a learned potential only chooses the next point. Each energy is then a single point with a search for lower electronic states, magnetic ones included. The values in HSE06-D3(BJ), rev-vdW-DF2, RPBE and ωB97M-V are such single points on r²SCAN+rVV10's structures, and not those methods' own minima or saddles. RPBE has no dispersion term, so can put a state that dispersion binds, as it does a large adsorbed molecule, far too high.", "search": "Paths were searched with the potential PET-MAD (PET-MAD-S 1.6, learned from r²SCAN without spin), with D3(BJ) added. From 2 choices of reacting atoms it relaxed 224 poses with the bonds half made, tried to climb from 32 of them to saddles, and drove the bonds from 20 other starts, and found 31 paths, repeats included. A second learned potential made 146 further searches for saddles and relaxed 200 poses of the adsorbed gas. The path that is given began as the second potential's proposal. 5 of the lowest paths were then tried in DFT. The record gives one that runs downhill from the gas if there is one, and otherwise the lowest, preferring those without side reactions. Each saddle has a negative curvature in DFT, and was followed down on both sides. A lower path, or another reaction altogether, may exist. Any barrier between the gas and the path's start wasn't searched for in DFT.", "zero_point_terms": "They are harmonic, from the vibrations of 19 atoms at and around the reacting bonds, with all the others held. Each is for r²SCAN+rVV10's own states, and needn't suit a method whose value is between others. None is given for a value whose free molecule isn't wholly among those atoms.", "warnings": "The optimiser's points go through the program's interface for dynamics, which can warn of a trajectory's energy whenever the search jumps to an unrelated structure. A real change of electronic state at a given structure shows against its single point, and is then listed as a doubt."}, "known_errors": ["This sort of step hasn't been checked against measurements. Where 17 of our saddles' energies from the gas were set against experiments, mostly for small molecules on silicon and metals, r²SCAN+rVV10 was off by 0.38 eV on average (70% of their mean size), and too low in 16. On the same structures the error was 0.30 eV (55%) in rev-vdW-DF2, 0.28 eV (51%) in RPBE.", "In 97 random steps of this kind, searched with one potential, a second search with twice the tries found a path more than 0.1 eV lower, or one with no barrier, in 16, where barriers averaged 0.9 eV. Three slower ones hadn't ended, and neither search can find a mechanism that wasn't among its routes.", "On our structures, mostly of non-metals, VASP's single points repeated 133 of r²SCAN+rVV10's barriers to 0.008 eV on average (1% of their mean size), and 159 reaction energies to 0.012 eV (1%). A finer k-mesh moved such values by under 0.01 eV on average (under 1%), and by 0.17 eV at most.", "Energies are electronic ones, extrapolated to no smearing, with no zero-point, thermal or entropy terms and no spin–orbit coupling. They hold for this slab and coverage, and the slab's size wasn't varied for this case."], "doubts": ["Some of these results are doubtful; see the notes after them."], "reacting_bonds": {"site_and_mechanism": "at a GeH bonded to three Ge", "bonds_to_form": ["Ge50–N84", "Si81–H74"], "bonds_to_break": ["Ge50–H74"], "bonds_free_to_break_or_stay": ["Si81–N84"]}, "outcome": "Two saddles were found on the path.", "values": [{"quantity": "barrier", "definition": "The energy of saddle 2 less that of the path's start. It's the path's largest rise from a minimum to a later saddle. In RPBE, another of the path's saddles or minima gives a larger value, which is the one given.", "eV": {"r²SCAN+rVV10": 1.36, "HSE06-D3(BJ)": 1.41, "rev-vdW-DF2": 1.32, "RPBE": 2.07, "ωB97M-V": 1.4}, "agreement": "The slab's 4 methods with dispersion span 0.09 eV, or 7% of r²SCAN+rVV10's value.", "zero_point_term_to_add_eV": {"r²SCAN+rVV10": 0.03}}, {"quantity": "saddle's energy from the gas", "definition": "The energy of saddle 2 less that of the reactants apart. It's negative where the saddle lies below the gas's level. In RPBE, another of the path's saddles or minima gives a larger value, which is the one given.", "eV": {"r²SCAN+rVV10": 0.8, "HSE06-D3(BJ)": 0.69, "rev-vdW-DF2": 0.8, "RPBE": 2.54, "ωB97M-V": 0.72}, "agreement": "The slab's 4 methods with dispersion agree on the sign, and span 0.11 eV, or 14% of r²SCAN+rVV10's value. RPBE, without dispersion, has the same sign as r²SCAN+rVV10."}, {"quantity": "reverse barrier", "definition": "The energy of saddle 2 less that of the path's end. It's the largest such rise on the way back from the path's end. In RPBE, another of the path's saddles or minima gives a larger value, which is the one given.", "eV": {"r²SCAN+rVV10": 0.67, "HSE06-D3(BJ)": 0.76, "rev-vdW-DF2": 0.71, "RPBE": 1.44, "ωB97M-V": 0.67}, "agreement": "The slab's 4 methods with dispersion span 0.09 eV, or 13% of r²SCAN+rVV10's value.", "zero_point_term_to_add_eV": {"r²SCAN+rVV10": 0.04}}, {"quantity": "largest rise", "definition": "Each method's own largest rise from one state to a later one, between the reactants and the products, among the states that it calculated. In r²SCAN+rVV10 it's from the path's start to saddle 2.", "eV": {"r²SCAN+rVV10": 1.36, "HSE06-D3(BJ)": 1.41, "rev-vdW-DF2": 1.32, "RPBE": 2.54, "ωB97M-V": 1.4}, "agreement": "The slab's 4 methods with dispersion span 0.09 eV, or 7% of r²SCAN+rVV10's value.", "zero_point_term_to_add_eV": {"r²SCAN+rVV10": 0.03}}, {"quantity": "adsorption energy", "definition": "The energy of the path's start less that of the reactants apart. It's negative where the gas binds, before it reacts. Only places near the reacting sites were searched.", "eV": {"r²SCAN+rVV10": -0.57, "HSE06-D3(BJ)": -0.72, "rev-vdW-DF2": -0.52, "RPBE": 0.47, "ωB97M-V": -0.68}, "agreement": "The slab's 4 methods with dispersion agree on the sign, and span 0.20 eV, or 35% of r²SCAN+rVV10's value. RPBE, without dispersion, has the opposite sign to r²SCAN+rVV10."}, {"quantity": "reaction energy", "definition": "The energy of the products apart less that of the reactants apart. It's negative where the step releases energy. The surface after was relaxed from this path's end, and may not be in its lowest form.", "eV": {"r²SCAN+rVV10": 0.62, "HSE06-D3(BJ)": 0.56, "rev-vdW-DF2": 0.55, "RPBE": 0.67, "ωB97M-V": 0.65}, "agreement": "The slab's 4 methods with dispersion agree on the sign, and span 0.10 eV, or 16% of r²SCAN+rVV10's value. RPBE, without dispersion, has the same sign as r²SCAN+rVV10."}, {"quantity": "reaction energy to the lowest product found", "definition": "The same equation's energy, to the lowest product of a separate search over sites and conformers, which a learned potential proposed and DFT relaxed. No path to that product was calculated. This case's series take this value. Its route or site, before it relaxed: at a GeH bonded to three Ge. In it Ge50 is bonded to N84, Ge42, Ge47 and Ge53; N84 is bonded to C83, C85 and Ge50.", "eV": {"r²SCAN+rVV10": 0.53, "HSE06-D3(BJ)": 0.48, "rev-vdW-DF2": 0.47, "RPBE": 0.65, "ωB97M-V": 0.55}, "agreement": "The slab's 4 methods with dispersion agree on the sign, and span 0.08 eV, or 15% of r²SCAN+rVV10's value. RPBE, without dispersion, has the same sign as r²SCAN+rVV10."}, {"quantity": "reaction energy before anything leaves", "definition": "The energy of the path's end less that of the reactants apart.", "eV": {"r²SCAN+rVV10": 0.13, "HSE06-D3(BJ)": -0.07, "rev-vdW-DF2": 0.09, "RPBE": 1.09, "ωB97M-V": 0.05}, "agreement": "The slab's 4 methods with dispersion disagree on the sign, and span 0.20 eV, or 154% of r²SCAN+rVV10's value. RPBE, without dispersion, has the same sign as r²SCAN+rVV10."}, {"quantity": "desorption energy of what leaves", "definition": "The energy of the products apart less that of the path's end. It includes the surface's relaxation afterwards, and no barrier to it was searched for.", "eV": {"r²SCAN+rVV10": 0.49, "HSE06-D3(BJ)": 0.63, "rev-vdW-DF2": 0.46, "RPBE": -0.42, "ωB97M-V": 0.6}, "agreement": "The slab's 4 methods with dispersion agree on the sign, and span 0.17 eV, or 35% of r²SCAN+rVV10's value. RPBE, without dispersion, has the opposite sign to r²SCAN+rVV10."}], "notes": ["No rate is given, since the barrier or the vibrations that were calculated don't support one."], "states": {"about": "All of these are r²SCAN+rVV10's, unless a key names another method. An atom's number is its place in the cell, and a bonded neighbour is any atom within about 1.3 times the sum of the covalent radii, which at a saddle can be a mere contact. Energies count from the surface before the step, with any arriving gas far away. An imaginary wavenumber is from DFT's curvature along a direction that the optimiser's model gave, so its size is a lower limit. Stiff vibrations are the harmonic ones above 1300 cm⁻¹, of the atoms around the reacting bonds alone. Bader's charges are left out where their basins were doubtful, and on a slab with covalent bonds between like atoms, where their signs can mislead. Löwdin's are on another scale, and are too positive by the electrons that their orbitals miss, as their mean shows. A slab's gap and edges are those of the whole thin slab at its k-points, surface states and underside included, so they aren't the material's own. Those points omit Γ, so they can overstate even the slab's gap, and serve only to compare states. Where a molecule has no bound empty level, its LUMO is a state of its box. The dipole is the whole cell's, and is positive where its positive end is on top.", "in_order": [{"state": "the surface before the step", "is": "a minimum", "lengths_Å": {"Ge50–H74": 1.54}, "stiff_vibrations_per_cm": [2048, 2056], "bonded_neighbours_Å": {"Ge50": "H74 1.54, Ge42 2.45, Ge47 2.45, Ge53 2.50", "H74": "Ge50 1.54"}, "loewdin_charges_e": {"Ge50": 0.1, "H74": -0.02, "mean of all atoms": 0.03}, "gap_eV": {"r²SCAN+rVV10": 1.39, "HSE06-D3(BJ)": 1.79}, "band_edges_from_the_vacuum_eV": {"r²SCAN+rVV10": {"highest_filled": -4.93, "lowest_empty": -3.54}, "HSE06-D3(BJ)": {"highest_filled": -5.11, "lowest_empty": -3.32}}, "dipole_e_Å": -0.01}, {"state": "the arriving gas", "is": "a molecule of SiC₆H₁₉N₃", "lengths_Å": {"Si81–N84": 1.71}, "bonded_neighbours_Å": {"Si81": "H82 1.49, N84 1.71, N102 1.72, N93 1.72", "N84": "C85 1.45, C83 1.45, Si81 1.71"}, "loewdin_charges_e": {"Si81": 1.31, "N84": -0.48, "mean of all atoms": 0.04}, "homo_lumo_gap_eV": {"r²SCAN+rVV10": 4.7, "HSE06-D3(BJ)": 5.08}}, {"state": "the path's start", "is": "a minimum", "energy_eV": -0.57, "lengths_Å": {"Ge50–N84": 4.01, "Si81–H74": 3.03, "Ge50–H74": 1.54, "Si81–N84": 1.71}, "bonded_neighbours_Å": {"Ge50": "H74 1.54, Ge47 2.44, Ge42 2.45, Ge53 2.49", "H74": "Ge50 1.54", "Si81": "H82 1.49, N102 1.71, N84 1.71, N93 1.72", "N84": "C85 1.44, C83 1.45, Si81 1.71"}, "loewdin_charges_e": {"Ge50": 0.09, "H74": -0.03, "Si81": 1.3, "N84": -0.47, "mean of all atoms": 0.03}, "gap_eV": {"r²SCAN+rVV10": 1.39, "HSE06-D3(BJ)": 1.79}, "dipole_e_Å": 0.21}, {"state": "saddle 1", "is": "a saddle", "energy_eV": 0.76, "lengths_Å": {"Ge50–N84": 2.01, "Si81–H74": 1.62, "Ge50–H74": 2.22, "Si81–N84": 1.97}, "angles_deg": {"H74–Ge50–N84": 65, "Si81–N84–Ge50": 100, "Ge50–H74–Si81": 105, "N84–Si81–H74": 79}, "imaginary_wavenumber_per_cm": 33, "bonded_neighbours_Å": {"Ge50": "N84 2.01, Ge47 2.45, Ge42 2.47, Ge53 2.57", "H74": "Si81 1.62", "Si81": "H82 1.51, H74 1.62, N93 1.75, N102 1.78, N84 1.97", "N84": "C83 1.48, C85 1.48, Si81 1.97, Ge50 2.01"}, "loewdin_charges_e": {"Ge50": 0.35, "H74": -0.24, "Si81": 1.08, "N84": -0.34, "mean of all atoms": 0.03}, "gap_eV": {"r²SCAN+rVV10": 1.41, "HSE06-D3(BJ)": 1.8}, "dipole_e_Å": 0.23}, {"state": "intermediate 1", "is": "a minimum", "energy_eV": 0.76, "lengths_Å": {"Ge50–N84": 2.0, "Si81–H74": 1.59, "Ge50–H74": 2.41, "Si81–N84": 2.0}}, {"state": "saddle 2", "is": "a saddle", "energy_eV": 0.8, "lengths_Å": {"Ge50–N84": 1.95, "Si81–H74": 1.53, "Ge50–H74": 2.78, "Si81–N84": 2.23}, "angles_deg": {"H74–Ge50–N84": 56, "Si81–N84–Ge50": 109, "Ge50–H74–Si81": 101, "N84–Si81–H74": 74}, "imaginary_wavenumber_per_cm": 45, "bonded_neighbours_Å": {"Ge50": "N84 1.95, Ge47 2.46, Ge42 2.47, Ge53 2.52", "H74": "Si81 1.53", "Si81": "H82 1.51, H74 1.53, N93 1.76, N102 1.77, N84 2.23", "N84": "C83 1.47, C85 1.47, Ge50 1.95, Si81 2.23"}, "loewdin_charges_e": {"Ge50": 0.34, "H74": -0.22, "Si81": 1.02, "N84": -0.34, "mean of all atoms": 0.03}, "gap_eV": {"r²SCAN+rVV10": 1.4, "HSE06-D3(BJ)": 1.8}, "dipole_e_Å": 0.16}, {"state": "the path's end", "is": "a minimum", "energy_eV": 0.13, "lengths_Å": {"Ge50–N84": 1.86, "Si81–H74": 1.49, "Ge50–H74": 5.4, "Si81–N84": 4.14}, "bonded_neighbours_Å": {"Ge50": "N84 1.86, Ge47 2.45, Ge42 2.45, Ge53 2.53", "H74": "Si81 1.49", "Si81": "H82 1.49, H74 1.49, N102 1.71, N93 1.72", "N84": "C85 1.45, C83 1.45, Ge50 1.86"}, "loewdin_charges_e": {"Ge50": 0.39, "H74": -0.16, "Si81": 1.08, "N84": -0.39, "mean of all atoms": 0.03}, "gap_eV": {"r²SCAN+rVV10": 1.37, "HSE06-D3(BJ)": 1.78}, "dipole_e_Å": 0.22}, {"state": "the surface after the step", "is": "a minimum", "lengths_Å": {"Ge50–N84": 1.86}, "bonded_neighbours_Å": {"Ge50": "N84 1.86, Ge42 2.45, Ge47 2.45, Ge53 2.53", "N84": "C85 1.45, C83 1.45, Ge50 1.86"}, "loewdin_charges_e": {"Ge50": 0.39, "N84": -0.39, "mean of all atoms": 0.03}, "gap_eV": {"r²SCAN+rVV10": 1.37, "HSE06-D3(BJ)": 1.78}, "band_edges_from_the_vacuum_eV": {"r²SCAN+rVV10": {"highest_filled": -4.7, "lowest_empty": -3.33}, "HSE06-D3(BJ)": {"highest_filled": -4.91, "lowest_empty": -3.13}}, "dipole_e_Å": 0.13}, {"state": "the leaving gas", "is": "a molecule of SiC₄H₁₄N₂", "lengths_Å": {"Si81–H74": 1.49}, "stiff_vibrations_per_cm": [2155, 2168], "bonded_neighbours_Å": {"H74": "Si81 1.49", "Si81": "H74 1.49, H82 1.49, N102 1.71, N93 1.71"}, "loewdin_charges_e": {"H74": -0.15, "Si81": 1.1, "mean of all atoms": 0.04}, "homo_lumo_gap_eV": {"r²SCAN+rVV10": 5.0, "HSE06-D3(BJ)": 5.33}}]}, "structures": {"about": "Positions in Å of the reacting groups and the atoms that hold them, with the vacuum along +z. The slab is periodic in its plane, so two bonded atoms may be printed a cell apart. The minima and saddles are r²SCAN+rVV10's.", "the path's start": "Ge42 7.16 6.99 14.02; Ge47 9.98 9.81 14.00; Ge50 9.03 7.95 15.26; Ge53 10.79 6.18 15.25; H74 8.68 8.32 16.71; Si81 7.40 10.28 18.63; H82 7.89 10.89 17.36; C83 9.95 9.35 18.95; N84 8.53 9.08 19.08; C85 8.24 7.83 19.73; H86 10.11 10.29 18.41; H87 10.46 8.55 18.40; H88 10.44 9.44 19.94; H89 7.17 7.71 19.85; H90 8.71 7.77 20.72; H91 8.62 6.98 19.14; C92 4.63 10.07 18.96; N93 5.87 9.49 18.50; C94 5.68 8.36 17.62; H95 4.83 10.93 19.60; H96 4.06 9.33 19.54; H97 3.99 10.40 18.13; H98 5.03 7.61 18.08; H99 6.63 7.88 17.39; H100 5.21 8.65 16.66; C101 7.26 11.39 21.16; N102 7.31 11.59 19.73; C103 6.93 12.93 19.31; H104 7.59 10.38 21.40; H105 6.24 11.52 21.56; H106 7.91 12.09 21.68; H107 7.58 13.68 19.78; H108 7.02 13.02 18.23; H109 5.90 13.17 19.59", "saddle 1": "Ge42 7.16 6.98 14.05; Ge47 9.99 9.85 14.03; Ge50 9.01 8.00 15.32; Ge53 10.80 6.15 15.22; H74 7.35 9.27 16.05; Si81 7.93 9.97 17.39; H82 8.48 11.05 16.49; C83 10.39 8.43 17.86; N84 9.03 8.33 17.30; C85 8.32 7.19 17.93; H86 10.90 9.30 17.45; H87 10.96 7.53 17.65; H88 10.32 8.56 18.94; H89 7.32 7.10 17.52; H90 8.26 7.34 19.01; H91 8.87 6.26 17.73; C92 5.86 10.57 19.23; N93 6.37 9.75 18.15; C94 5.32 8.90 17.64; H95 6.58 11.34 19.51; H96 5.62 9.97 20.12; H97 4.93 11.07 18.93; H98 5.02 8.15 18.38; H99 5.63 8.39 16.73; H100 4.43 9.49 17.40; C101 8.71 10.11 20.14; N102 8.76 10.66 18.80; C103 9.64 11.80 18.74; H104 8.04 9.25 20.19; H105 8.35 10.85 20.87; H106 9.71 9.80 20.50; H107 10.68 11.54 19.00; H108 9.64 12.23 17.74; H109 9.33 12.58 19.45", "saddle 2": "Ge42 7.16 7.00 14.09; Ge47 9.98 9.83 14.05; Ge50 9.10 7.91 15.32; Ge53 10.85 6.10 15.19; H74 6.88 9.06 16.54; Si81 7.56 9.95 17.58; H82 8.10 10.99 16.63; C83 10.31 8.42 17.81; N84 8.96 8.25 17.23; C85 8.30 7.11 17.89; H86 10.81 9.26 17.33; H87 10.91 7.52 17.70; H88 10.21 8.65 18.87; H89 7.27 7.04 17.54; H90 8.29 7.28 18.97; H91 8.82 6.17 17.70; C92 5.72 11.11 19.42; N93 6.02 10.11 18.41; C94 4.83 9.38 18.06; H95 6.60 11.73 19.61; H96 5.39 10.66 20.36; H97 4.91 11.77 19.07; H98 4.40 8.86 18.93; H99 5.04 8.65 17.28; H100 4.04 10.06 17.68; C101 8.39 9.89 20.30; N102 8.54 10.42 18.97; C103 9.61 11.39 18.90; H104 7.53 9.21 20.34; H105 8.22 10.69 21.04; H106 9.28 9.34 20.64; H107 10.59 10.96 19.14; H108 9.67 11.82 17.89; H109 9.44 12.21 19.60", "the path's end": "Ge42 7.14 6.99 14.01; Ge47 9.99 9.81 14.01; Ge50 8.99 7.97 15.28; Ge53 10.78 6.18 15.26; H74 8.50 11.14 19.63; Si81 8.30 12.30 18.71; H82 8.57 11.84 17.32; C83 9.65 8.53 17.94; N84 8.55 8.54 16.99; C85 7.31 8.08 17.59; H86 10.57 8.88 17.46; H87 9.85 7.54 18.36; H88 9.43 9.21 18.77; H89 6.50 8.12 16.86; H90 7.05 8.75 18.42; H91 7.37 7.06 17.99; C92 6.14 14.07 18.67; N93 6.71 12.81 19.11; C94 5.72 11.91 19.68; H95 6.93 14.76 18.39; H96 5.56 14.52 19.49; H97 5.46 13.95 17.82; H98 5.24 12.38 20.55; H99 6.20 10.99 20.02; H100 4.94 11.64 18.96; C101 9.35 14.43 20.12; N102 9.37 13.62 18.92; C103 10.54 13.84 18.10; H104 8.44 14.25 20.68; H105 9.38 15.50 19.86; H106 10.21 14.23 20.77; H107 11.47 13.55 18.61; H108 10.47 13.25 17.18; H109 10.63 14.90 17.82"}, "notes_on_the_results": {"doubts": ["Another proposed path, which might be lower, came to nothing in DFT. It reacted in another way first."]}, "run_times": ["search for the step's paths with the learned potential PET-MAD and D3(BJ) (109 atoms): 3,803 s on 16 vCPUs (Intel Xeon).", "first guesses at the step's saddles with the learned potential PET-MAD and D3(BJ) (109 atoms): 472 s on 16 vCPUs (AMD EPYC).", "searches for saddles and their ends with a learned potential, and not DFT, 3 runs (109 atoms): 18 to 282 s each on one shared H100.", "turning groups about their bonds, with no energies: 3 s on 4 vCPUs (AMD EPYC).", "relaxations with a learned potential, and not DFT, 2 runs (88 to 109 atoms): 23 to 24 s each on one shared H100.", "checks of the proposed structures with the learned potential PET-MAD and D3(BJ), 2 runs (109 atoms): 123 to 243 s each on 8 vCPUs (AMD EPYC).", "r²SCAN+rVV10 relaxation in our DFT code, with the learned potential PET-MAD choosing the steps, 9 runs (80 to 109 atoms): 62 to 167 s each on 16 vCPUs (AMD EPYC, Intel Xeon).", "r²SCAN+rVV10 single point in our DFT code, with a search for lower electronic states, 14 runs (80 to 109 atoms): 121 to 608 s each on 16 vCPUs (AMD EPYC, AMD EPYC 9755, Intel Xeon).", "r²SCAN+rVV10 relaxation of a molecule in our DFT code, with the learned potential PET-MAD choosing the steps, 2 runs (21 to 29 atoms): 38 to 85 s each on 8 vCPUs (AMD EPYC, Intel Xeon).", "r²SCAN+rVV10 single point of a molecule in our DFT code, with a search for lower electronic states, 2 runs (21 to 29 atoms): 42 to 53 s each on 8 vCPUs (AMD EPYC, AMD EPYC 9755).", "r²SCAN+rVV10 search for saddles and their ends in our DFT code, with the learned potential PET-MAD choosing the steps, 2 runs (109 atoms): 2,777 to 5,895 s each on 16 vCPUs (AMD EPYC).", "search for the lowest product with the learned potential PET-MAD and D3(BJ) (109 atoms): 437 s on 16 vCPUs (AMD EPYC).", "rev-vdW-DF2 single point in our DFT code, with a search for lower electronic states, 2 runs (80 to 88 atoms): 116 to 184 s each on 16 vCPUs (Intel Xeon).", "RPBE single point in our DFT code, with a search for lower electronic states, 2 runs (80 to 88 atoms): 82 to 105 s each on 16 vCPUs (AMD EPYC).", "HSE06-D3(BJ) single point in our DFT code, with a search for lower electronic states (88 atoms): 24 s on one H100.", "ωB97M-V single point in our DFT code, with a search for lower electronic states, 2 runs (80 to 88 atoms): 57 to 64 s each on one H100.", "rev-vdW-DF2 single point of a molecule in our DFT code, with a search for lower electronic states, 2 runs (21 to 29 atoms): 35 to 105 s each on 8 vCPUs (AMD EPYC, Intel Xeon).", "RPBE single point of a molecule in our DFT code, with a search for lower electronic states, 2 runs (21 to 29 atoms): 21 to 74 s each on 8 vCPUs (AMD EPYC, Intel Xeon).", "HSE06-D3(BJ) single point of a molecule in our DFT code, with a search for lower electronic states (29 atoms): 10 s on one H200.", "ωB97M-V single point of a molecule in our DFT code, with a search for lower electronic states (29 atoms): 14 s on one H200.", "HSE06-D3(BJ) single point of a molecule in our DFT code, with a search for lower electronic states (21 atoms): 17 s on one H100.", "ωB97M-V single point of a molecule in our DFT code, with a search for lower electronic states (21 atoms): 24 s on one H100.", "HSE06-D3(BJ) single point in our DFT code, with a search for lower electronic states (80 atoms): 20 s on one H200.", "rev-vdW-DF2 single points on 5 structures in our DFT code, with a search for lower electronic states (109 atoms): 636 s on 16 vCPUs (AMD EPYC).", "RPBE single points on 5 structures in our DFT code, with a search for lower electronic states (109 atoms): 592 s on 16 vCPUs (Intel Xeon).", "HSE06-D3(BJ) single points on 5 structures in our DFT code, with a search for lower electronic states (109 atoms): 123 s on one H100.", "ωB97M-V single points on 5 structures in our DFT code, with a search for lower electronic states (109 atoms): 330 s on one H100.", "r²SCAN+rVV10 force constants by finite differences in our DFT code, 6 runs (80 to 109 atoms): 702 to 2,416 s each on 16 vCPUs (AMD EPYC).", "r²SCAN+rVV10 force constants by finite differences in our DFT code, 2 runs (21 to 29 atoms): 244 to 644 s each on 8 vCPUs (AMD EPYC, Intel Xeon)."]}